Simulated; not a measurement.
{"formula": "In2GeTe", "space_group": "I-42d", "property": "lattice thermal conductivity", "of": {"temperature_K": 300}, "method": {"name": "the phonons' Boltzmann equation with three-phonon, four-phonon and isotope scattering, and wave-like tunnelling between branches, on forces from r²SCAN+rVV10", "program": "The DFT code, phono3py 4.13 and FourPhonon 1.3, with our own scripts for the force constants", "known_error": "In our test of r²SCAN near 300 K on 44 crystals that are bonded in three dimensions, it lay typically 13% above single crystals' measured values and 50% above polycrystals', and one in ten was off by a factor of 2."}, "notes": ["The crystal is taken as perfectly ordered, and any mixing of its elements on one kind of site, as in a solid solution, would usually lower the conductivity, and greatly if their masses differ widely.", "The conductivity is a mean over directions, for the perfect lattice as it is at 0 K, whether or not that survives to this temperature.", "The force constants were fitted to the forces in 140 randomly displaced supercells, without the long-range forces of Born charges, for which the crystal's gap in r²SCAN+rVV10 is too narrow.", "The strongest bonds set the cubic forces' share, which says little of a loosely held atom.", "The carriers' medians are weighted by the heat that each mode carries, and that of the free path needn't be the product of the other two. These medians follow whichever modes still carry the heat, so more scattering can raise them.", "Branches are counted from the lowest at each wavevector.", "The phonons' mesh has 1,210 wavevectors, and a listed mode's share of the heat is that of all its equivalent wavevectors together. The modes nearest Γ also stand for the longer waves that the mesh misses, so their shares, and those of the lowest frequencies, depend on the mesh. The four-phonon rates are sampled at random, so the lifetime and share of a mode that is scattered mostly that way can be far off.", "Tunnelling between branches is in the conductivity, and is left out of the shares of the heat and of the medians.", "The grains' walls are taken to scatter every phonon. The values by axis within one grain have the bulk crystal's tunnelling.", "Wavevectors q are in the reciprocal axes of the conventional cell.", "The values leave out spin–orbit coupling.", "The remaining notes are on the crystal's structure and ground state.", "The ground state's two gaps alone don't show whether spin–orbit coupling has inverted the bands.", "With spin–orbit coupling a gap in r²SCAN+rVV10 is usually too narrow, unless the bands are inverted, so it needn't be nearer the real one than the gap without."], "caution": "The crystal's structure or ground state is in some doubt; see the notes after the results.", "values": {"conductivity_W_per_m_K": 5.4, "conductivity_by_axis_W_per_m_K": {"a": 5.6, "b": 5.6, "c": 4.9}, "isotopically_pure_conductivity_W_per_m_K": 5.4, "conductivity_in_100_nm_grains_W_per_m_K": 2.8, "conductivity_by_axis_within_one_100_nm_grain_W_per_m_K": {"a": 3.0, "b": 3.0, "c": 2.4}, "frequency_below_which_heat_is_carried_in_100_nm_grains_cm-1": {"50%": 42, "90%": 98}, "percent_of_heat_by_the_lowest_three_branches_in_100_nm_grains": 50, "lattice_thermal_diffusivity_mm2_per_s": 4.3, "isochoric_heat_capacity_MJ_per_m3_K": 1.24, "heat_carriers": {"median_free_path_nm": 94, "median_speed_km_per_s": 1.7, "median_lifetime_ps": 53, "percent_of_heat_capacity_that_carries_half_the_heat": 1.2}, "frequency_below_which_heat_is_carried_cm-1": {"50%": 31, "90%": 73}, "percent_of_heat_by_frequency_cm-1": {"0 to 20": 29, "20 to 30": 20, "30 to 40": 19, "40 to 50": 10, "50 to 60": 8, "60 to 70": 4, "70 to 80": 3, "80 to 90": 2, "90 to 100": 1, "over 100": 5}, "percent_of_heat_by_branch": {"1": 27, "2": 21, "3": 22, "4": 4, "5": 3, "6": 4, "7 to 24": 19}, "modes_that_carry_the_most_heat": [{"branch": 3, "at": "q = (1/11, 0, 0)", "equivalent_wavevectors": 4, "frequency_cm-1": 16, "speed_km_per_s": 3.4, "lifetime_ps": 250, "percent_of_heat": 5.1}, {"branch": 3, "at": "q = (1/11, 0, 1/5)", "equivalent_wavevectors": 8, "frequency_cm-1": 26, "speed_km_per_s": 3.5, "lifetime_ps": 76, "percent_of_heat": 3.1}, {"branch": 1, "at": "q = (1/11, 0, 1/5)", "equivalent_wavevectors": 8, "frequency_cm-1": 11, "speed_km_per_s": 1.5, "lifetime_ps": 360, "percent_of_heat": 2.6}, {"branch": 2, "at": "q = (1/11, 0, 0)", "equivalent_wavevectors": 4, "frequency_cm-1": 10, "speed_km_per_s": 2.1, "lifetime_ps": 340, "percent_of_heat": 2.6}, {"branch": 3, "at": "q = (0, 0, 1/5)", "equivalent_wavevectors": 2, "frequency_cm-1": 18, "speed_km_per_s": 3.4, "lifetime_ps": 220, "percent_of_heat": 2.6}, {"branch": 3, "at": "q = (1/11, 1/11, 0)", "equivalent_wavevectors": 4, "frequency_cm-1": 25, "speed_km_per_s": 3.6, "lifetime_ps": 120, "percent_of_heat": 2.5}, {"branch": 1, "at": "q = (1/11, 0, 0)", "equivalent_wavevectors": 4, "frequency_cm-1": 10, "speed_km_per_s": 2.1, "lifetime_ps": 290, "percent_of_heat": 2.4}, {"branch": 3, "at": "q = (1/11, 1/11, 1/5)", "equivalent_wavevectors": 8, "frequency_cm-1": 33, "speed_km_per_s": 3.6, "lifetime_ps": 50, "percent_of_heat": 1.8}], "heat_capacity_weighted_anharmonic_linewidth_percent_of_frequency": 1.0, "cubic_forces_at_classical_thermal_displacements_percent_of_harmonic": 20, "four_phonon_percent_of_heat_carrying_phonons_scattering": 23, "tunnelling_percent_of_conductivity": 2}, "structure": {"cell": {"a": 6.358, "c": 12.747}, "sites": [["In", "8d", 0.206, 0.25, 0.125], ["Ge", "4a", 0, 0, 0], ["Te", "4b", 0, 0, 0.5]], "relaxed_in": "r²SCAN+rVV10", "starting_structure": "a calculated one from the Alexandria database"}, "ground_state": {"method": "r²SCAN+rVV10", "program": "dft", "energy_above_hull_meV_per_atom": 6, "magnetic_order": "none"}, "notes_on_the_results": {"notes": ["The conductivity would be 36% higher without four-phonon scattering, and unchanged in the relaxation-time approximation.", "Our own correction for the longest sound waves, which phono3py's mesh samples poorly, gives 12% of the conductivity.", "Tunnelling isn't calculated again for the mean values without four-phonon scattering, with one isotope of each element and in grains, but is held at 0.10 W/(m K).", "By the fitted force constants, the lowest optical mode at Γ is 38 cm⁻¹, moving the atoms mostly perpendicular to c, with 66% of its kinetic energy on In and 25% on Te; and the lowest mode of the waves that double the cell, at q = (1/2, 1/2, 0), is 30 cm⁻¹, moving the atoms mostly perpendicular to c, with 58% of its kinetic energy on In, 27% on Te and 14% on Ge. Under 40 cm⁻¹ the fit can be off by tens of cm⁻¹, and can hide a weak instability.", "A separate calculation of its harmonic spectrum, by frozen waves, found no imaginary mode at its own wavevectors.", "The remaining notes are on the crystal's structure and ground state.", "In r²SCAN+rVV10, a gap as narrow as this crystal's is often half the real one, or less."]}, "run_times": {"this_property": ["Drawing of randomly displaced supercells: 1 s on 4 vCPUs (AMD EPYC).", "r²SCAN+rVV10 single point, 144 runs: from 11 s (32 atoms, 12 k-points) to 98 s (40 atoms, 60 k-points) on 16 vCPUs (AMD EPYC), summing to 60 min.", "phono3py and FourPhonon, phonon Boltzmann transport with three-phonon scattering and randomly sampled four-phonon processes, after a fit of force constants to given forces (8 atoms, 1,210 three-phonon q-points): 3.0 min on 16 vCPUs (AMD EPYC).", "Together these used 17 vCPU-hours."]}}